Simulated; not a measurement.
{"formula": "CeMg12", "space_group": "I4/mmm", "property": "relaxed structure and formation energy", "method": {"name": "r²SCAN", "program": "dft", "known_error": "On alloys and other crystals with few anions or none in our tests, it missed measured formation enthalpies by 0.05 eV per atom and volumes by 1.5% on average."}, "notes": ["A learned potential took the relaxation's first steps, and DFT finished it. No distortion of lower symmetry was looked for, except any that an order of spins or orbitals brings, so the crystal may be unstable against one.", "The hull is built from a list of measured and predicted phases of these elements, in the same method. Most of those were relaxed by a learned potential and then loosely by DFT, which in a few left the potential's cell as it was.", "The states at the Fermi level are averaged over about 0.1 eV.", "A label such as Mg1 counts that element's sites, in the structure's order.", "The formation energy is relative to fcc Ce and hcp Mg.", "Our list of phases has no other structure of this formula, so none was compared.", "r²SCAN leaves the 4f electron of trivalent Ce at the Fermi level, which can make an insulator a metal. A partly filled 4f shell has several states in r²SCAN, and a calculation can end in one that is up to 0.1 eV per atom above the lowest.", "r²SCAN can give a metal moments that are too large, or that the real one lacks, and can choose the wrong order.", "The moment on Ce is the spin alone, without the orbital moment, which opposes the spin and is usually larger."], "caution": "Some of these results are doubtful; see the notes after them.", "values": {"formation_energy_eV_per_atom": -0.044, "energy_above_hull_meV_per_atom": 0, "cohesive_energy_eV_per_atom": 1.93, "band_gap_eV": 0.0, "states_at_fermi_level_per_eV_per_atom": 0.4, "unenhanced_sommerfeld_coefficient_mJ_per_K2_per_mol_of_atoms": 0.95, "density_g_per_cm3": 2.29, "volume_Å3_per_atom": 24.06, "magnetic_order": "antiferromagnetic", "kind_of_order_is_decided_in_this_method": false, "net_moment_μB_per_formula_unit": 0.0, "dimensions_of_bonding": 3, "is_polar": false, "nearest_neighbours_Å": {"Mg–Mg": 2.95, "Ce–Mg": 3.63}, "neighbours": {"Ce": "20 Mg (4 at 3.63, 8 at 3.68 and 8 at 3.93 Å)", "Mg1": "10 Mg (2 at 2.95, 4 at 2.99 and 4 at 3.15 Å) and 2 Ce at 3.93 Å [icosahedron]", "Mg2": "13 Mg at 3.04 to 3.65 Å and 1 Ce at 3.63 Å", "Mg3": "10 Mg at 2.99 to 3.32 Å and 2 Ce at 3.68 Å [distorted icosahedron]"}, "lowest_mixture_of_other_formulas": [{"formula": "Ce5Mg41", "space_group": "I4/m", "share_of_atoms": 0.708, "formation_energy_eV_per_atom": -0.053, "structure_is_from": "the Materials Project"}, {"formula": "Mg", "share_of_atoms": 0.292}], "energy_above_that_mixture_meV_per_atom": -6}, "structure": {"cell": {"a": 10.303, "c": 5.894}, "sites": [["Ce", "2a", 0, 0, 0], ["Mg", "8f", 0.25, 0.25, 0.25], ["Mg", "8i", 0.3524, 0, 0], ["Mg", "8j", 0.2862, 0.5, 0]], "relaxed_in": "r²SCAN", "before_relaxation": {"source": "a calculated one from the Materials Project", "space_group": "I4/mmm", "cell": {"a": 10.256, "c": 5.895}, "sites": [["Ce", "2a", 0, 0, 0], ["Mg", "8f", 0.25, 0.25, 0.25], ["Mg", "8i", 0.3523, 0, 0], ["Mg", "8j", 0.2875, 0.5, 0]]}}, "measured": ["The measured effective moment of the f ion is 2.68 μB, along c, fitted from 100 to 300 K, from a Curie–Weiss fit, on a single crystal (Das and Thamizhavel, arXiv:1311.4379, 2013).", "The measured effective moment of the f ion is 2.44 μB, in the basal plane, fitted from 100 to 300 K, from a Curie–Weiss fit, on a single crystal (Das and Thamizhavel, arXiv:1311.4379, 2013)."], "notes_on_the_results": {"notes": ["The relaxed crystal is itself among the listed phases, one from the Materials Project, and the Materials Project or the COD lists a sample in its space group.", "The magnetic order is undecided, since the lowest states are too close to rank with confidence."]}, "run_times": {"relaxation_and_ground_state": ["r²SCAN single point, 3 runs (13 atoms): from 36 s (160 k-points, light settings) to 60 s (160 k-points, spin-polarised, light settings) on 4 vCPUs (AMD EPYC), summing to 2.4 min.", "r²SCAN single point, 6 runs (spin-polarised): from 31 s (13 atoms, 192 k-points, light settings) to 2.6 min (26 atoms, 160 k-points) on 16 vCPUs (AMD EPYC), summing to 7.1 min.", "r²SCAN relaxation (13 atoms, 160 k-points, spin-polarised, 3 steps): 41 s on 16 vCPUs (AMD EPYC).", "r²SCAN single point with band energies (26 atoms, 160 k-points, bands at 78 k-points, spin-polarised): 17 min on 32 vCPUs (AMD EPYC).", "r²SCAN single point with band energies (26 atoms, 160 k-points, bands at 78 k-points, spin-polarised): 3.4 min on 16 vCPUs (AMD EPYC).", "Together these used 12 vCPU-hours."]}}